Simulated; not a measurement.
{"formula": "InAlSb2", "space_group": "R3m", "property": "point defect", "of": {"defect": "Al vacancy"}, "method": {"name": "r²SCAN+rVV10 supercell at one k-point, searched from several starting structures in PBEsol, corrected for its size, and set against HSE06's band edges", "program": "VASP 6.6.1, with our DFT code for the band edges and the permittivity, and pydefect 0.10.1 for the correction", "known_error": "This sort of defect wasn't checked systematically, but donors' levels deeper than 0.1 eV were 0.4 eV from measured ones on average, and anion vacancies' 0.6 eV; formation energies were 0.5 eV off for Schottky and Frenkel pairs, nearly all in halides, and a like calculation of neutral oxygen vacancies was 0.8 eV off."}, "notes": ["Charges from +1 to −3 were calculated, in a supercell of 48 atoms whose images lie 11.9 Å apart. There, at one mean-value k-point, away from Γ, VASP relaxed 19 defect structures with PBEsol, and then, with r²SCAN+rVV10, the best at each charge that the defect held. A relaxation stops, often at its first step in the second functional, once it is predicted to gain under 4 meV more in the first or 8 meV in the second, and that gain is counted. One that runs out of steps may have up to 50 meV left. The size correction (after Kumagai and Oba) uses a static permittivity of 13.6 to 13.7 by axis.", "At a charge of −1 or above, the vacancy's holes can bond the anions around it in many ways. So further starting structures brought those anions together, or moved one towards the empty site. The most promising new structures, if any, were also relaxed in r²SCAN+rVV10, and count where it finds them clearly lower. A still lower one isn't ruled out.", "The remaining notes are on the crystal's structure and ground state.", "Without spin–orbit coupling, a narrow gap in r²SCAN+rVV10 of a compound of Sb, Te, Hg or Tl can be too wide as well as too narrow.", "With spin–orbit coupling a gap in r²SCAN+rVV10 is usually too narrow, so it needn't be nearer the real one than the gap without."], "caution": "Some of these results are doubtful; see the notes after them.", "structure": {"cell": {"a": 4.48, "c": 21.959}, "sites": [["In", "3a", 0, 0, 0], ["Al", "3a", 0, 0, 0.4989], ["Sb", "3a", 0, 0, 0.1285], ["Sb", "3a", 0, 0, 0.6199]], "relaxed_in": "r²SCAN+rVV10", "starting_structure": "a calculated one from the Alexandria database"}, "values": {"host_band_gap_eV": 1.16, "stable_charges": [0, -1, -3], "transition_levels": [{"charges": "0/-1", "above_valence_band_eV": 0.03, "below_conduction_band_eV": 1.13, "kind": "shallow acceptor"}, {"charges": "-1/-3", "above_valence_band_eV": 0.63, "below_conduction_band_eV": 0.53}], "formation_energy_with_fermi_level_at_valence_band_top_eV": {"+1": 2.25, "0": 2.15, "-1": 2.17, "-3": 3.44}, "formation_energy_with_fermi_level_in_mid_gap_eV": 1.59, "growth_for_these_energies": {"favours_the_defect": "most", "chemical_potentials_from_elements_at_0_K_eV": {"Al": -0.47}, "in_equilibrium_with": ["the phases into which the crystal would decompose, in its place", "elemental Sb", "solid AlSb from the Materials Project"]}, "opposite_growth": {"chemical_potentials_from_elements_at_0_K_eV": {"Al": -0.07}, "in_equilibrium_with": ["the phases into which the crystal would decompose, in its place", "elemental In", "solid AlSb from the Materials Project", "solid InSb from the Materials Project"], "adds_to_formation_energy_eV": 0.4}}, "ground_state": {"method": "r²SCAN+rVV10", "program": "our DFT code", "energy_above_hull_meV_per_atom": 15, "magnetic_order": "none"}, "notes_on_the_results": {"notes": ["Aligned by the mean electrostatic potential, HSE06's valence-band top lies 0.16 eV below r²SCAN+rVV10's, and its conduction-band bottom 0.07 eV above r²SCAN+rVV10's, whose gap is 0.93 eV with the supercell's settings. These values leave out spin–orbit coupling, which narrows the ground state's gap by 0.22 eV. Unless it is said below, a deep level stays put while those edges move, so its depth changes by that edge's shift.", "The level (0/−1) is shallow: no deeper state of its hole was found by a search that began in PBEsol, and a hydrogen-like model with a calculated band mass of 0.38 free-electron masses binds it by roughly 0.027 eV. The level (−1/−3) takes more than one electron at once (negative U), and there the charge −2 lies 0.38 eV higher by a hydrogen-like estimate. No positive state was found to be stable in the gap (though the crossing (+1/−1) lies only 0.04 eV inside the valence band).", "At a charge of −3, its 4 nearest Sb (at first 2.66 to 2.71 Å away) move by 0.2 to 0.4 Å inwards. At a charge of −1, one Sb atom nearby moves 2.3 Å, into the empty site, and then has 3 Sb at 2.89 to 2.94 Å.", "At a charge of +1 it or the atoms near it can rearrange, but the best such structure that was found misses being stable by 0.11 eV where it comes nearest: one Sb atom nearby moves 2.4 Å, into the empty site, and then has 3 Sb at 2.88 to 2.91 Å and 1 In at 3.51 Å.", "These energies put the crystal 14 meV per atom above its competing phases of other formulas, which is within the functional's error, so it is taken as level with them, which narrows the chemical potentials' range or fixes them.", "With the Fermi level less than 0.02 eV below the conduction-band bottom its energy is below zero, so it would form until it had pushed the Fermi level back.", "At a charge of −1 it has in effect become Sb on Al's site beside a vacancy of Sb. No barrier to that change was calculated, so a plain vacancy may persist, with other levels. Only the nearest neighbours are listed, so longer bonds may be left out.", "The remaining notes are on the crystal's structure and ground state.", "The crystal lies 15 meV per atom above another structure of this formula, one from Alexandria in space group I-42d."]}, "run_times": {"this_property": ["Our DFT code, r²SCAN single point, 2 runs (4 atoms): 4 s (108 k-points) and 7 s (338 k-points) on 4 vCPUs (AMD EPYC).", "Our DFT code, r²SCAN single point with band energies, 3 runs (4 atoms, 196 k-points): from 6 s (bands at 3 k-points) to 10 s (bands at 98 k-points) on 4 vCPUs (AMD EPYC), summing to 25 s.", "Our DFT code, HSE06 single point (4 atoms, 108 k-points): 15 s on 16 vCPUs (AMD EPYC).", "Our DFT code, r²SCAN DFPT Γ-point phonons, permittivity and Born charges with their ground state (4 atoms, 196 k-points, 9×9×9 k-mesh for the density and further k-points of its own for the field's response): 57 s on 16 vCPUs (AMD EPYC).", "pydefect, finite-size charge corrections, 20 runs: 2 to 4 s each on 4 vCPUs, summing to 43 s.", "Its runs, timed or not, include those on the perfect crystal, and any on an element, but not those behind its hull of competing phases."]}}